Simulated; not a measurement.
{"series": "On β-ZrF₄(100), SiL₄ hands one L to one Zr atom, and leaves with one of the surface's halogen atoms", "what_changes": "the ligand L", "about": "These values are gathered from the members' own records, and the series may have further members that aren't given here. A pair of members is compared in the methods that have both. The methods disagree on it if two put it in opposite orders, each by more than any stated margin, and it's otherwise too close to tell if one is within that margin. Signs are counted likewise. A percentage is null where the mean size is within the margin. Agreement between methods doesn't show that they're right.", "quantities": [{"quantity": "the barrier from the lowest earlier minimum on the surface to the saddle, in eV", "methods_and_checks": ["A model of a step in thermal atomic layer etching. Materials and reagents are varied systematically, so this pair needn't be a known or workable etch. A star marks what is bound to the surface. Each gas is the one written molecule, though some would condense or form dimers, as those of Al and Ga do strongly. Plane-wave PAW DFT on slabs in the DFT code, with no zero-point terms. A learned potential proposed the structures, r²SCAN+rVV10 converged them, and any other method is a single point on those. This sort missed our check against the temperatures at which chlorosilanes begin to exchange Cl for F on fluoride powders, which tests only an order. Over 14 cases, the path's highest point over the free reagent in r²SCAN+rVV10 put 16 of 22 like pairs (73%) in the measured order, where the mark was 75% and chance gives 50%. No other reagent or sort of surface was tested. Si(CH₃)₄, which doesn't react, lay above SiCl₄ on 5 of the 5 fluorides that have both values, where the mark was 5 of 6. No single step's measured barrier was found. RPBE has no dispersion term, so can put a state that dispersion binds, as it does a large adsorbed molecule, far too high. The methods' agreement is therefore also counted without it. A search with twice the effort and another seed led DFT to a highest saddle or a product over 0.1 eV lower in 8 of 28 repeated cases (by up to 1.19 eV), and to another sort of outcome in 3. On bare oxides alone, it found a lower one in 4 of 7. "], "members": [{"member": "Br", "note": "F* + SiBr₄ → Br* + SiFBr₃. Si goes to a terminal F that isn't bonded to that Zr atom. Its own record lists a doubt.", "r²SCAN+rVV10": 0.77, "HSE06-D3(BJ)": 0.84, "rev-vdW-DF2": 0.85, "RPBE": 1.17, "ωB97M-V": 0.81}, {"member": "CH₃", "note": "F* + Si(CH₃)₄ → CH₃* + SiF(CH₃)₃. Si goes to a terminal F of the same Zr atom. Its own record lists a doubt.", "r²SCAN+rVV10": 1.51, "HSE06-D3(BJ)": 1.56, "rev-vdW-DF2": 1.49, "RPBE": 1.72, "ωB97M-V": 1.48}, {"member": "Cl", "note": "F* + SiCl₄ → Cl* + SiFCl₃. Si goes to a terminal F that isn't bonded to that Zr atom. Its own record lists a doubt.", "r²SCAN+rVV10": 0.84, "HSE06-D3(BJ)": 0.88, "rev-vdW-DF2": 0.9, "RPBE": 1.17, "ωB97M-V": 0.86}], "agreement": {"margin": 0.03, "all methods but RPBE": {"on_each_member's_sign": {"agree": 3, "disagree": 0}, "on_each_pair's_order": {"agree": 3, "disagree": 0}}, "all methods": {"on_each_member's_sign": {"agree": 3, "disagree": 0}, "on_each_pair's_order": {"agree": 2, "disagree": 0, "too_close_to_tell": 1}}, "HSE06-D3(BJ) against r²SCAN+rVV10": {"on_each_member's_sign": {"agree": 3, "disagree": 0}, "on_each_pair's_order": {"agree": 3, "disagree": 0}, "mean_difference": 0.0533, "mean_absolute_difference_as_percent_of_the_mean_size": 5.1, "mean_absolute_difference_in_changes_between_members_as_percent_of_their_mean_size": 4.1}, "rev-vdW-DF2 against r²SCAN+rVV10": {"on_each_member's_sign": {"agree": 3, "disagree": 0}, "on_each_pair's_order": {"agree": 3, "disagree": 0}, "mean_difference": 0.04, "mean_absolute_difference_as_percent_of_the_mean_size": 5.1, "mean_absolute_difference_in_changes_between_members_as_percent_of_their_mean_size": 13.5}, "ωB97M-V against r²SCAN+rVV10": {"on_each_member's_sign": {"agree": 3, "disagree": 0}, "on_each_pair's_order": {"agree": 3, "disagree": 0}, "mean_difference": 0.01, "mean_absolute_difference_as_percent_of_the_mean_size": 2.9, "mean_absolute_difference_in_changes_between_members_as_percent_of_their_mean_size": 9.5}, "RPBE against r²SCAN+rVV10": {"on_each_member's_sign": {"agree": 3, "disagree": 0}, "on_each_pair's_order": {"agree": 2, "disagree": 0, "too_close_to_tell": 1}, "mean_difference": 0.313, "mean_absolute_difference_as_percent_of_the_mean_size": 30.1, "mean_absolute_difference_in_changes_between_members_as_percent_of_their_mean_size": 25.7}}}, {"quantity": "the largest rise on the whole way from the reactants to the products, any desorption included, in eV", "methods_and_checks": ["A model of a step in thermal atomic layer etching. Materials and reagents are varied systematically, so this pair needn't be a known or workable etch. A star marks what is bound to the surface. Each gas is the one written molecule, though some would condense or form dimers, as those of Al and Ga do strongly. Plane-wave PAW DFT on slabs in the DFT code, with no zero-point terms. A learned potential proposed the structures, r²SCAN+rVV10 converged them, and any other method is a single point on those. This sort missed our check against the temperatures at which chlorosilanes begin to exchange Cl for F on fluoride powders, which tests only an order. Over 14 cases, the path's highest point over the free reagent in r²SCAN+rVV10 put 16 of 22 like pairs (73%) in the measured order, where the mark was 75% and chance gives 50%. No other reagent or sort of surface was tested. Si(CH₃)₄, which doesn't react, lay above SiCl₄ on 5 of the 5 fluorides that have both values, where the mark was 5 of 6. No single step's measured barrier was found. RPBE has no dispersion term, so can put a state that dispersion binds, as it does a large adsorbed molecule, far too high. The methods' agreement is therefore also counted without it. A search with twice the effort and another seed led DFT to a highest saddle or a product over 0.1 eV lower in 8 of 28 repeated cases (by up to 1.19 eV), and to another sort of outcome in 3. On bare oxides alone, it found a lower one in 4 of 7. "], "members": [{"member": "Br", "note": "F* + SiBr₄ → Br* + SiFBr₃. Si goes to a terminal F that isn't bonded to that Zr atom. Its own record lists a doubt.", "r²SCAN+rVV10": 0.77, "HSE06-D3(BJ)": 0.84, "rev-vdW-DF2": 0.85, "RPBE": 1.88, "ωB97M-V": 0.81}, {"member": "CH₃", "note": "F* + Si(CH₃)₄ → CH₃* + SiF(CH₃)₃. Si goes to a terminal F of the same Zr atom. Its own record lists a doubt.", "r²SCAN+rVV10": 1.51, "HSE06-D3(BJ)": 1.56, "rev-vdW-DF2": 1.49, "RPBE": 2.21, "ωB97M-V": 1.48}, {"member": "Cl", "note": "F* + SiCl₄ → Cl* + SiFCl₃. Si goes to a terminal F that isn't bonded to that Zr atom. Its own record lists a doubt.", "r²SCAN+rVV10": 0.84, "HSE06-D3(BJ)": 0.88, "rev-vdW-DF2": 0.9, "RPBE": 1.84, "ωB97M-V": 0.86}], "agreement": {"margin": 0.03, "all methods but RPBE": {"on_each_member's_sign": {"agree": 3, "disagree": 0}, "on_each_pair's_order": {"agree": 3, "disagree": 0}}, "all methods": {"on_each_member's_sign": {"agree": 3, "disagree": 0}, "on_each_pair's_order": {"agree": 2, "disagree": 1}}, "HSE06-D3(BJ) against r²SCAN+rVV10": {"on_each_member's_sign": {"agree": 3, "disagree": 0}, "on_each_pair's_order": {"agree": 3, "disagree": 0}, "mean_difference": 0.0533, "mean_absolute_difference_as_percent_of_the_mean_size": 5.1, "mean_absolute_difference_in_changes_between_members_as_percent_of_their_mean_size": 4.1}, "rev-vdW-DF2 against r²SCAN+rVV10": {"on_each_member's_sign": {"agree": 3, "disagree": 0}, "on_each_pair's_order": {"agree": 3, "disagree": 0}, "mean_difference": 0.04, "mean_absolute_difference_as_percent_of_the_mean_size": 5.1, "mean_absolute_difference_in_changes_between_members_as_percent_of_their_mean_size": 13.5}, "ωB97M-V against r²SCAN+rVV10": {"on_each_member's_sign": {"agree": 3, "disagree": 0}, "on_each_pair's_order": {"agree": 3, "disagree": 0}, "mean_difference": 0.01, "mean_absolute_difference_as_percent_of_the_mean_size": 2.9, "mean_absolute_difference_in_changes_between_members_as_percent_of_their_mean_size": 9.5}, "RPBE against r²SCAN+rVV10": {"on_each_member's_sign": {"agree": 3, "disagree": 0}, "on_each_pair's_order": {"agree": 2, "disagree": 1}, "mean_difference": 0.937, "mean_absolute_difference_as_percent_of_the_mean_size": 90.1, "mean_absolute_difference_in_changes_between_members_as_percent_of_their_mean_size": 55.4}}}, {"quantity": "the saddle's energy from the gas, in eV", "methods_and_checks": ["A model of a step in thermal atomic layer etching. Materials and reagents are varied systematically, so this pair needn't be a known or workable etch. A star marks what is bound to the surface. Each gas is the one written molecule, though some would condense or form dimers, as those of Al and Ga do strongly. Plane-wave PAW DFT on slabs in the DFT code, with no zero-point terms. A learned potential proposed the structures, r²SCAN+rVV10 converged them, and any other method is a single point on those. This sort missed our check against the temperatures at which chlorosilanes begin to exchange Cl for F on fluoride powders, which tests only an order. Over 14 cases, the path's highest point over the free reagent in r²SCAN+rVV10 put 16 of 22 like pairs (73%) in the measured order, where the mark was 75% and chance gives 50%. No other reagent or sort of surface was tested. Si(CH₃)₄, which doesn't react, lay above SiCl₄ on 5 of the 5 fluorides that have both values, where the mark was 5 of 6. No single step's measured barrier was found. RPBE has no dispersion term, so can put a state that dispersion binds, as it does a large adsorbed molecule, far too high. The methods' agreement is therefore also counted without it. A search with twice the effort and another seed led DFT to a highest saddle or a product over 0.1 eV lower in 8 of 28 repeated cases (by up to 1.19 eV), and to another sort of outcome in 3. On bare oxides alone, it found a lower one in 4 of 7. "], "members": [{"member": "Br", "note": "F* + SiBr₄ → Br* + SiFBr₃. Si goes to a terminal F that isn't bonded to that Zr atom. Its own record lists a doubt.", "r²SCAN+rVV10": 0.2, "HSE06-D3(BJ)": 0.22, "rev-vdW-DF2": 0.5, "RPBE": 1.88, "ωB97M-V": 0.21}, {"member": "CH₃", "note": "F* + Si(CH₃)₄ → CH₃* + SiF(CH₃)₃. Si goes to a terminal F of the same Zr atom. Its own record lists a doubt.", "r²SCAN+rVV10": 0.97, "HSE06-D3(BJ)": 1.03, "rev-vdW-DF2": 1.13, "RPBE": 2.21, "ωB97M-V": 0.95}, {"member": "Cl", "note": "F* + SiCl₄ → Cl* + SiFCl₃. Si goes to a terminal F that isn't bonded to that Zr atom. Its own record lists a doubt.", "r²SCAN+rVV10": 0.28, "HSE06-D3(BJ)": 0.33, "rev-vdW-DF2": 0.55, "RPBE": 1.84, "ωB97M-V": 0.29}], "agreement": {"margin": 0.03, "all methods but RPBE": {"on_each_member's_sign": {"agree": 3, "disagree": 0}, "on_each_pair's_order": {"agree": 3, "disagree": 0}}, "all methods": {"on_each_member's_sign": {"agree": 3, "disagree": 0}, "on_each_pair's_order": {"agree": 2, "disagree": 1}}, "HSE06-D3(BJ) against r²SCAN+rVV10": {"on_each_member's_sign": {"agree": 3, "disagree": 0}, "on_each_pair's_order": {"agree": 3, "disagree": 0}, "mean_difference": 0.0433, "mean_absolute_difference_as_percent_of_the_mean_size": 9.0, "mean_absolute_difference_in_changes_between_members_as_percent_of_their_mean_size": 5.2}, "rev-vdW-DF2 against r²SCAN+rVV10": {"on_each_member's_sign": {"agree": 3, "disagree": 0}, "on_each_pair's_order": {"agree": 3, "disagree": 0}, "mean_difference": 0.243, "mean_absolute_difference_as_percent_of_the_mean_size": 50.3, "mean_absolute_difference_in_changes_between_members_as_percent_of_their_mean_size": 18.2}, "ωB97M-V against r²SCAN+rVV10": {"on_each_member's_sign": {"agree": 3, "disagree": 0}, "on_each_pair's_order": {"agree": 3, "disagree": 0}, "mean_difference": 0.0, "mean_absolute_difference_as_percent_of_the_mean_size": 2.8, "mean_absolute_difference_in_changes_between_members_as_percent_of_their_mean_size": 3.9}, "RPBE against r²SCAN+rVV10": {"on_each_member's_sign": {"agree": 3, "disagree": 0}, "on_each_pair's_order": {"agree": 2, "disagree": 1}, "mean_difference": 1.49, "mean_absolute_difference_as_percent_of_the_mean_size": 309.0, "mean_absolute_difference_in_changes_between_members_as_percent_of_their_mean_size": 57.1}}}, {"quantity": "the adsorption energy, in eV", "methods_and_checks": ["A model of a step in thermal atomic layer etching. Materials and reagents are varied systematically, so this pair needn't be a known or workable etch. A star marks what is bound to the surface. Each gas is the one written molecule, though some would condense or form dimers, as those of Al and Ga do strongly. Plane-wave PAW DFT on slabs in the DFT code, with no zero-point terms. A learned potential proposed the structures, r²SCAN+rVV10 converged them, and any other method is a single point on those. This sort missed our check against the temperatures at which chlorosilanes begin to exchange Cl for F on fluoride powders, which tests only an order. Over 14 cases, the path's highest point over the free reagent in r²SCAN+rVV10 put 16 of 22 like pairs (73%) in the measured order, where the mark was 75% and chance gives 50%. No other reagent or sort of surface was tested. Si(CH₃)₄, which doesn't react, lay above SiCl₄ on 5 of the 5 fluorides that have both values, where the mark was 5 of 6. No single step's measured barrier was found. RPBE has no dispersion term, so can put a state that dispersion binds, as it does a large adsorbed molecule, far too high. The methods' agreement is therefore also counted without it. A search with twice the effort and another seed led DFT to a highest saddle or a product over 0.1 eV lower in 8 of 28 repeated cases (by up to 1.19 eV), and to another sort of outcome in 3. On bare oxides alone, it found a lower one in 4 of 7. "], "members": [{"member": "Br", "note": "F* + SiBr₄ → Br* + SiFBr₃. Its own record lists a doubt.", "r²SCAN+rVV10": -0.58, "HSE06-D3(BJ)": -0.61, "rev-vdW-DF2": -0.35, "RPBE": 0.7, "ωB97M-V": -0.59}, {"member": "CH₃", "note": "F* + Si(CH₃)₄ → CH₃* + SiF(CH₃)₃. Its own record lists a doubt.", "r²SCAN+rVV10": -0.54, "HSE06-D3(BJ)": -0.53, "rev-vdW-DF2": -0.36, "RPBE": 0.49, "ωB97M-V": -0.53}, {"member": "Cl", "note": "F* + SiCl₄ → Cl* + SiFCl₃. Its own record lists a doubt.", "r²SCAN+rVV10": -0.56, "HSE06-D3(BJ)": -0.55, "rev-vdW-DF2": -0.35, "RPBE": 0.68, "ωB97M-V": -0.57}], "agreement": {"margin": 0.03, "all methods but RPBE": {"on_each_member's_sign": {"agree": 3, "disagree": 0}, "on_each_pair's_order": {"agree": 0, "disagree": 0, "too_close_to_tell": 3}}, "all methods": {"on_each_member's_sign": {"agree": 0, "disagree": 3}, "on_each_pair's_order": {"agree": 0, "disagree": 2, "too_close_to_tell": 1}}, "HSE06-D3(BJ) against r²SCAN+rVV10": {"on_each_member's_sign": {"agree": 3, "disagree": 0}, "on_each_pair's_order": {"agree": 1, "disagree": 0, "too_close_to_tell": 2}, "mean_difference": -0.00333, "mean_absolute_difference_as_percent_of_the_mean_size": 3.0, "mean_absolute_difference_in_changes_between_members_as_percent_of_their_mean_size": null}, "rev-vdW-DF2 against r²SCAN+rVV10": {"on_each_member's_sign": {"agree": 3, "disagree": 0}, "on_each_pair's_order": {"agree": 0, "disagree": 0, "too_close_to_tell": 3}, "mean_difference": 0.207, "mean_absolute_difference_as_percent_of_the_mean_size": 36.9, "mean_absolute_difference_in_changes_between_members_as_percent_of_their_mean_size": null}, "ωB97M-V against r²SCAN+rVV10": {"on_each_member's_sign": {"agree": 3, "disagree": 0}, "on_each_pair's_order": {"agree": 1, "disagree": 0, "too_close_to_tell": 2}, "mean_difference": -0.00333, "mean_absolute_difference_as_percent_of_the_mean_size": 1.8, "mean_absolute_difference_in_changes_between_members_as_percent_of_their_mean_size": null}, "RPBE against r²SCAN+rVV10": {"on_each_member's_sign": {"agree": 0, "disagree": 3}, "on_each_pair's_order": {"agree": 0, "disagree": 1, "too_close_to_tell": 2}, "mean_difference": 1.18, "mean_absolute_difference_as_percent_of_the_mean_size": 211.3, "mean_absolute_difference_in_changes_between_members_as_percent_of_their_mean_size": null}}}, {"quantity": "the reaction energy, in eV", "methods_and_checks": ["A model of a step in thermal atomic layer etching. Materials and reagents are varied systematically, so this pair needn't be a known or workable etch. A star marks what is bound to the surface. Each gas is the one written molecule, though some would condense or form dimers, as those of Al and Ga do strongly. Plane-wave PAW DFT on slabs in the DFT code, with no zero-point terms. A learned potential proposed the structures, r²SCAN+rVV10 converged them, and any other method is a single point on those. This sort missed our check against the temperatures at which chlorosilanes begin to exchange Cl for F on fluoride powders, which tests only an order. Over 14 cases, the path's highest point over the free reagent in r²SCAN+rVV10 put 16 of 22 like pairs (73%) in the measured order, where the mark was 75% and chance gives 50%. No other reagent or sort of surface was tested. Si(CH₃)₄, which doesn't react, lay above SiCl₄ on 5 of the 5 fluorides that have both values, where the mark was 5 of 6. No single step's measured barrier was found. RPBE has no dispersion term, so can put a state that dispersion binds, as it does a large adsorbed molecule, far too high. The methods' agreement is therefore also counted without it. A search with twice the effort and another seed led DFT to a highest saddle or a product over 0.1 eV lower in 8 of 28 repeated cases (by up to 1.19 eV), and to another sort of outcome in 3. On bare oxides alone, it found a lower one in 4 of 7. "], "members": [{"member": "Br", "note": "F* + SiBr₄ → Br* + SiFBr₃. The surface after is in the lowest form that was found with the ligand on that atom, and not the path's own. Its own record lists a doubt.", "r²SCAN+rVV10": -0.31, "rev-vdW-DF2": -0.2, "RPBE": -0.04, "HSE06-D3(BJ)": -0.27, "ωB97M-V": -0.26}, {"member": "CH₃", "note": "F* + Si(CH₃)₄ → CH₃* + SiF(CH₃)₃. Its own record lists a doubt.", "r²SCAN+rVV10": 0.72, "HSE06-D3(BJ)": 0.71, "rev-vdW-DF2": 0.8, "RPBE": 0.93, "ωB97M-V": 0.72}, {"member": "Cl", "note": "F* + SiCl₄ → Cl* + SiFCl₃. The surface after is in the lowest form that was found with the ligand on that atom, and not the path's own. Its own record lists a doubt.", "r²SCAN+rVV10": -0.29, "rev-vdW-DF2": -0.21, "RPBE": -0.08, "HSE06-D3(BJ)": -0.26, "ωB97M-V": -0.25}], "agreement": {"margin": 0.03, "all methods but RPBE": {"on_each_member's_sign": {"agree": 3, "disagree": 0}, "on_each_pair's_order": {"agree": 2, "disagree": 0, "too_close_to_tell": 1}}, "all methods": {"on_each_member's_sign": {"agree": 3, "disagree": 0}, "on_each_pair's_order": {"agree": 2, "disagree": 0, "too_close_to_tell": 1}}, "rev-vdW-DF2 against r²SCAN+rVV10": {"on_each_member's_sign": {"agree": 3, "disagree": 0}, "on_each_pair's_order": {"agree": 2, "disagree": 0, "too_close_to_tell": 1}, "mean_difference": 0.09, "mean_absolute_difference_as_percent_of_the_mean_size": 20.5, "mean_absolute_difference_in_changes_between_members_as_percent_of_their_mean_size": 2.9}, "HSE06-D3(BJ) against r²SCAN+rVV10": {"on_each_member's_sign": {"agree": 3, "disagree": 0}, "on_each_pair's_order": {"agree": 2, "disagree": 0, "too_close_to_tell": 1}, "mean_difference": 0.02, "mean_absolute_difference_as_percent_of_the_mean_size": 6.1, "mean_absolute_difference_in_changes_between_members_as_percent_of_their_mean_size": 4.9}, "ωB97M-V against r²SCAN+rVV10": {"on_each_member's_sign": {"agree": 3, "disagree": 0}, "on_each_pair's_order": {"agree": 2, "disagree": 0, "too_close_to_tell": 1}, "mean_difference": 0.03, "mean_absolute_difference_as_percent_of_the_mean_size": 6.8, "mean_absolute_difference_in_changes_between_members_as_percent_of_their_mean_size": 4.9}, "RPBE against r²SCAN+rVV10": {"on_each_member's_sign": {"agree": 3, "disagree": 0}, "on_each_pair's_order": {"agree": 2, "disagree": 0, "too_close_to_tell": 1}, "mean_difference": 0.23, "mean_absolute_difference_as_percent_of_the_mean_size": 52.3, "mean_absolute_difference_in_changes_between_members_as_percent_of_their_mean_size": 5.8}}}]}